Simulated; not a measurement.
{"formula": "La3Si6N11", "space_group": "P4bm", "property": "refractive index and optical absorption", "method": {"name": "r²SCAN by independent particles, moved to HSE06's gap, without excitons, local fields, phonons or spin–orbit coupling", "program": "dft", "known_error": "In our tests on 54 crystals with direct gaps over 1.2 eV, it missed the refractive index measured below the gap by 3% on average, while Abbe numbers were about a quarter too high, and absorption near the edge was often only half the measured."}, "notes": ["r²SCAN misplaces the f levels of La, so the transitions from or to them are unreliable.", "The remaining notes are on the crystal's structure and ground state.", "The gap in r²SCAN is typically 20 to 30% too narrow, by our tests."], "values": {"refractive_index_at_long_wavelengths": 2.19, "electronic_permittivity": 4.8, "refractive_index_at_589_nm": 2.25, "refractive_index_at_589_nm_by_polarisation": {"across c": 2.27, "along c": 2.21}, "birefringence_at_long_wavelengths": 0.058, "birefringence_at_589_nm": 0.062, "abbe_number": 30, "onset_of_direct_absorption_at_1_per_μm_eV": 4.53, "onset_above_band_gap_eV": 0.25, "onset_of_direct_absorption_at_10_per_μm_eV": 4.98, "direct_absorption_at_589_nm_per_μm": 0, "efficiency_of_an_ideal_solar_cell_0.5_μm_thick_by_direct_absorption_percent": 0.0}, "structure": {"cell": {"a": 10.197, "c": 4.85}, "sites": [["La", "2a", 0, 0, 0], ["La", "4c", 0.181, 0.681, 0.0132], ["Si", "4c", 0.3833, 0.8833, 0.0442], ["Si", "8d", 0.0783, 0.2094, 0.5344], ["N", "2b", 0.5, 0, 0.0696], ["N", "4c", 0.3463, 0.8463, 0.6981], ["N", "8d", 0.0744, 0.233, 0.1817], ["N", "8d", 0.0799, 0.822, 0.6406]], "relaxed_in": "r²SCAN", "starting_structure": "a measured one from the Crystallography Open Database"}, "ground_state": {"method": "r²SCAN", "program": "dft", "energy_above_hull_meV_per_atom": 0, "magnetic_order": "none"}, "notes_on_the_results": {"notes": ["Every transition is moved up by 0.83 eV, which makes the least direct gap 4.28 eV, as in HSE06. That is also its band gap.", "The transition across r²SCAN's least direct gap, at Z, is weak: its Kane energy 2|p|²/m is 0.02 eV, as a mean over polarisations (0.00 across c and 0.07 along c). That is summed over the 2 transitions within about 0.03 eV of the lowest. The first transition at that point whose mean Kane energy is 1 eV or more lies 1.43 eV higher.", "Some polarisation reaches 1 per μm at 4.49 eV, and at 4.62 eV all of them do, a spread of 0.13 eV. By axis, it is first reached at 4.62 eV across c and 4.49 eV along c.", "Up to 11 eV, the mean ε₂, smoothed, has a peak of 6.3 at 9.2 eV.", "The onsets share the error of HSE06's gap. In our tests on crystals other than halides to which it gave 4 to 6 eV, HSE06 missed 14 measured band gaps by 0.4 eV on average, nearly always too narrow, and 28 edges of absorption by as much, either way."]}, "run_times": {"this_property": ["HSE06 single point with band energies (40 atoms, 12 k-points, bands at 2 k-points): 43 s on 16 vCPUs (AMD EPYC).", "r²SCAN single point with independent-particle optics, 2 runs (40 atoms, 32 k-points): 46 s (1 k-point for the optics, 133 empty bands) and 23 min (184 empty bands) on 4 vCPUs (AMD EPYC).", "Together these used 1.8 vCPU-hours."]}}